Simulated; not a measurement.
{"reaction": "NbMeCl4 → NbCl4 + Me", "what": "Loss of Me from tetrachloro(methyl)niobium as a radical, in the gas", "ligands": {"Me": "methyl"}, "about": "Each species is calculated as one uncharged molecule in vacuum, in its lowest form found, whatever its form in a real solid, liquid or vapour. Molecules are chosen to fill series, and some have never been made.", "series": ["Loss of X from NbCl4X as a radical, in the gas", "Loss of Me from NbMeZ4 as a radical, in the gas"], "method": {"program": "The DFT code, in Gaussian basis sets, with all electrons and scalar relativity (X2C).", "structures": "Shapes, conformers and spins were searched with the learned potential OrbMol-v2. The lowest few of each spin were then relaxed in PBE0-D3(BJ), which also gave the harmonic vibrations. That used x2c-TZVPPall on C and H, and the energies' basis on other atoms.", "energies": "Single points on those structures, each with a search for lower electronic states, in x2c-TZVPPall (quadruple zeta from K on) with added diffuse functions, and with no counterpoise correction. Open shells are unrestricted, and so is a singlet where that lowers it. Each species has the spin that is lowest in ωB97M-V, which is the main method. ωB97M(2) is a double hybrid. Its second-order term can fail badly for a partly filled d shell, above all in the first row.", "CCSD(T)": "On restricted Hartree–Fock orbitals, in x2c-TZVPPall, plus MP2's change on going to x2c-QZVPPall with added diffuse functions. Hf to Hg instead have cc-pwCVTZ-PP and cc-pwCVQZ-PP, with core potentials. The valence is correlated, with any shells just under it, and the rest is frozen. It isn't extrapolated to a complete basis.", "thermal_terms": "An ideal gas at 1 bar, of rigid rotors with PBE0-D3(BJ)'s unscaled harmonic vibrations. The entropy of modes under about 100 cm⁻¹ is damped by Grimme's formula. Only one conformer counts, so entropies and free energies of floppy molecules are rough. All the methods share these terms, and the spin–orbit shift.", "charges_and_bond_orders": "Intrinsic charges and spin populations come from the DFT code's own form of intrinsic atomic orbitals, and bond orders are Wiberg–Mayer indices in similar orbitals.", "spin_orbit_coupling": "Its shift is that of self-consistent two-component PBE0, in a triple-zeta basis with spin–orbit core potentials on heavy atoms. A light degenerate radical has its first-order lowering instead, and a free F, Cl or Br atom has its hydride's shift plus that lowering (an atom's from the DFT code's built-in PBE atom)."}, "check_against_measurements": "This reaction counts as unchecked, as the check had too few cases like it. On 30 measured transition metals' bond enthalpies (nearly all to F, Cl or methyl, and none of them to Zr or Hf), ωB97M-V is off by a mean of 18 kJ/mol (4.8%), and passes the marks that were set beforehand.", "check_of_the_search": "Of 139 random reactions that were searched again, with 2.5 times the effort and other random starts, 0 of 263 species and 2 of 32 saddles came out over 4 kJ/mol lower. The largest fall in a barrier was 41 kJ/mol (13%). The reaction enthalpies moved by a mean of 0.1 kJ/mol (0.04%). That leaves out 1 whose repeat hadn't ended.", "products_less_reactants": {"enthalpy_at_298_K_kJ_per_mol": {"ωB97M-V": 155.5, "PBE0-D3(BJ)": 159.9, "r²SCAN-D4": 161.2, "ωB97M(2)": 167.9, "CCSD(T)": 166.1}, "agreement": "The 5 values agree on its sign. They span 12 kJ/mol, or 8% of ωB97M-V's.", "its_parts_kJ_per_mol": {"ωB97M-V electronic energy": 167.4, "spin–orbit shift": -0.2, "PBE0-D3(BJ) zero-point energy": -16.2, "heating to 298 K": 4.5}, "PBE0-D3(BJ)_entropy_at_298_K_J_per_mol_K": 157, "ωB97M-V_Gibbs_energy_at_1_bar_kJ_per_mol": {"298 K": 109, "500 K": 76, "700 K": 45}, "D3(BJ)_dispersion's_part_of_PBE0's_value_kJ_per_mol": 11.8}, "the_broken_bond_in_PBE0-D3(BJ)": {"ligand": "Me", "distances_Å": {"Nb–C": 2.145}, "bond_order": 0.94, "relaxed_force_constant_N_per_m": 185, "ligand's_intrinsic_charge_e": -0.18, "ligand's_Bader_charge_e": -0.28, "electronic_energy_to_part_the_unrelaxed_fragments_kJ_per_mol": 274, "their_relaxation_afterwards_kJ_per_mol": {"the rest": -74, "the ligand": -28}}, "ceilings_on_the_rate": {"method": "A rough ceiling, as no path was searched: the equilibrium constant, times the rate at which the two products would rejoin if every collision of hard spheres 5 Å across did so, and at most kT/h. A barrier to rejoining, a change of spin or the need to line up makes the real rate lower, perhaps by powers of ten. It's the forward rate alone, in the high-pressure limit, so a small molecule at a reactor's pressure can be far slower, and a surface far faster. The rates aren't checked against measurements, and an error of 10 kJ/mol changes one 8-fold at 300 °C. The methods share their entropies, whose error can be tenfold too, and isn't in the spread.", "200 °C": {"log10_of_the_rate_per_s": {"ωB97M-V": 1.1, "PBE0-D3(BJ)": 0.6, "r²SCAN-D4": 0.5, "ωB97M(2)": -0.3, "CCSD(T)": -0.1}, "spread_across_methods_in_powers_of_ten": 1.4, "in_ωB97M-V": {"set_by": "the products' parting", "ΔH_kJ_per_mol": 155, "log10_of_the_prefactor_of_exp(−ΔH/RT)_per_s": 18.2}}, "300 °C": {"log10_of_the_rate_per_s": {"ωB97M-V": 4.0, "PBE0-D3(BJ)": 3.6, "r²SCAN-D4": 3.5, "ωB97M(2)": 2.9, "CCSD(T)": 3.1}, "spread_across_methods_in_powers_of_ten": 1.1, "in_ωB97M-V": {"set_by": "the products' parting", "ΔH_kJ_per_mol": 154, "log10_of_the_prefactor_of_exp(−ΔH/RT)_per_s": 18.1}}, "400 °C": {"log10_of_the_rate_per_s": {"ωB97M-V": 6.1, "PBE0-D3(BJ)": 5.8, "r²SCAN-D4": 5.7, "ωB97M(2)": 5.1, "CCSD(T)": 5.3}, "spread_across_methods_in_powers_of_ten": 1.0, "in_ωB97M-V": {"set_by": "the products' parting", "ΔH_kJ_per_mol": 153, "log10_of_the_prefactor_of_exp(−ΔH/RT)_per_s": 18.0}}}, "species": [{"species": "NbMeCl4", "name": "tetrachloro(methyl)niobium", "formula": "CH3Cl4Nb", "spin": "singlet", "starts_relaxed": {"by the learned potential": 16, "by DFT, until clearly higher": 1}, "in_PBE0-D3(BJ)": {"bonds_to_the_centre": [{"ligand": "Me", "count": 1, "distances_Å": {"Nb–C": 2.145}, "bond_order": 0.94, "relaxed_force_constant_N_per_m": 185, "ligand's_intrinsic_charge_e": -0.18}, {"ligand": "Cl", "count": 2, "distances_Å": {"Nb–Cl": 2.312}, "bond_order": 0.94, "relaxed_force_constant_N_per_m": 212, "ligand's_intrinsic_charge_e": -0.32}, {"ligand": "Cl", "count": 2, "distances_Å": {"Nb–Cl": 2.264}, "bond_order": 1.06, "relaxed_force_constant_N_per_m": 238, "ligand's_intrinsic_charge_e": -0.25}], "angles_degrees": {"C–Nb–Cl": [83, 85, 119], "Cl–Nb–Cl": [92, 93, 123, 168]}, "centre's_charge_e": {"intrinsic": 1.32, "Bader": 2.35}, "dipole_moment_D": 1.21, "highest_filled_level_eV": -8.77, "orbital_gap_eV": 4.98, "zero_point_energy_kJ_per_mol": 107.4, "entropy_at_298_K_J_per_mol_K": 415, "strongest_harmonic_infrared_bands_[cm⁻¹,km/mol]": [[399, 251], [430, 118], [528, 41], [623, 10], [1425, 10]], "atoms_Å": "Nb 0.000 0.000 0.000; C -0.293 -0.190 -2.117; H 0.332 0.483 -2.695; H -0.131 -1.229 -2.405; H -1.352 0.046 -2.274; Cl -1.342 -1.881 0.067; Cl 1.763 -1.057 0.948; Cl 1.235 1.875 -0.537; Cl -1.494 1.217 1.199"}}, {"species": "NbCl4", "name": "niobium tetrachloride", "formula": "Cl4Nb", "spin": "doublet", "⟨S²⟩_in_ωB97M-V": 0.753, "starts_relaxed": {"by the learned potential": 16, "by DFT, until clearly higher": 5}, "in_PBE0-D3(BJ)": {"bonds_to_the_centre": [{"ligand": "Cl", "count": 4, "distances_Å": {"Nb–Cl": 2.266}, "bond_order": 1.05, "relaxed_force_constant_N_per_m": 267, "ligand's_intrinsic_charge_e": -0.29}], "angles_degrees": {"Cl–Nb–Cl": [106, 118]}, "centre's_charge_e": {"intrinsic": 1.18, "Bader": 2.12}, "centre's_intrinsic_spin_population": 0.91, "dipole_moment_D": 0.0, "highest_filled_level_eV": -6.36, "orbital_gap_eV": 2.58, "zero_point_energy_kJ_per_mol": 13.0, "entropy_at_298_K_J_per_mol_K": 378, "strongest_harmonic_infrared_bands_[cm⁻¹,km/mol]": [[109, 4], [415, 103], [442, 233]], "atoms_Å": "Nb 0.000 0.000 0.000; Cl 0.593 -2.025 -0.827; Cl -2.192 0.345 0.462; Cl 0.523 1.496 -1.620; Cl 1.076 0.185 1.986"}}, {"species": "Me", "name": "methyl radical", "formula": "CH3", "smiles": "[CH3]", "spin": "doublet", "⟨S²⟩_in_ωB97M-V": 0.753}], "run_times": ["search over shapes, conformers and spins, with the learned potential OrbMol-v2, 3 runs (4 to 9 atoms): 14 to 25 s each on 4 vCPUs (AMD EPYC).", "PBE0-D3(BJ) relaxations and vibrations, in the DFT code, 3 runs (4 to 9 atoms): 14 to 1,064 s each on 4 vCPUs (AMD EPYC, Intel Xeon).", "single points in four functionals, with PBE0's charges and bond orders, in the DFT code, 3 runs (4 to 9 atoms): 15 to 100 s each on 4 vCPUs (AMD EPYC).", "PBE0 single points without and with spin–orbit coupling, in the DFT code, 3 runs (4 to 9 atoms): 3 to 57 s each on 4 vCPUs (AMD EPYC).", "CCSD(T) in a triple-zeta basis, and MP2 in a quadruple-zeta one, in the DFT code (9 atoms): 103 s on 16 vCPUs (AMD EPYC).", "CCSD(T) in a triple-zeta basis, and MP2 in a quadruple-zeta one, in the DFT code (5 atoms): 465 s on 8 vCPUs (AMD EPYC).", "CCSD(T) in a triple-zeta basis, and MP2 in a quadruple-zeta one, in the DFT code (4 atoms): 4 s on 4 vCPUs (AMD EPYC).", "PBE0-D3(BJ) single points of the two unrelaxed fragments, in the DFT code (5 atoms): 9 s on 4 vCPUs (AMD EPYC)."]}